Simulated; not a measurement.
{"series": "the reactions of one bond (at Si6–Si156, one of the stack's own Si–Si bonds) in a stack of Si₄O₅N₂ on Si(001), by the reagent", "what_changes": "the reagent", "about": "These values are gathered from the members' own records, and the series may have further members that aren't given here. A pair of members is compared in the methods that have both. The methods disagree on it if two put it in opposite orders, each by more than any stated margin, and it's otherwise too close to tell if one is within that margin. Signs are counted likewise. A percentage is null where the mean size is within the margin. Agreement between methods doesn't show that they're right.", "quantities": [{"quantity": "the barrier from the start, in eV", "methods_and_checks": ["Plane-wave PAW DFT, with waves that fade out about a cutoff of 510 eV and end at 561, the one k-point (¼, ¼, ¼) and 0.01 eV of Gaussian smearing. A learned potential proposed each route, and r²SCAN and HSE06 each relaxed its ends and its elastic band, unless a member's note says otherwise. The other hybrids are single points on HSE06's path, and the other functionals on r²SCAN's. Each member has its own lowest route, so the partner atoms can differ, as well as what the series changes. A route has a start and an end. Each is this route's own local minimum, with the reactants or the products side by side, and their lowest form can lie well under it. Against 10 measured activation energies of H₂'s reaction with dangling bonds and of the H's loss, with zero-point terms, HSE06 was 0.35 eV off on average (16% of their size). That missed our marks, but beat predicting no change between like cases. The others' mean misses were: HISS 0.36 eV (17%), r²SCAN 0.39 eV (18%). At the Si and Ge of a channel, its barriers counted from H₂ in the gas were on average 0.33 eV too low (21%), and its energies to free an H atom 0.48 eV too high (18%). Some of the measured barriers count from H₂ dissolved in the oxide, which could move that first error by 0.1 eV (6%) either way. Those are all in Si, SiGe, SiC or SiO₂, and no other material's, passivant's or step's energy was checked."], "members": [{"member": "H that leaves", "note": "The step is Si–H–Si → Si–Si + H on a nearby anion, in a cell of charge +1. In HSE06 and r²SCAN the program warned that an end may lie above its minimum, which would make the barrier from it too low. In HSE06 the path passes a well of at least 0.72 eV, so it is more than one step, and only one of its tops was climbed. In HSE06 the path dips at least 0.39 eV under its start on that side of the top, so the barrier from that dip is higher. In r²SCAN the path passes a well of at least 0.66 eV, so it is more than one step, and only one of its tops was climbed. In r²SCAN the path dips at least 0.32 eV under its start on that side of the top, so the barrier from that dip is higher. In r²SCAN another route's end, with the products placed otherwise, lies 0.72 eV under this one's, so the barrier from there is that much higher.", "HSE06": 1.03, "HISS": 1.24, "r²SCAN": 1.01}, {"member": "HF", "note": "The step is Si–Si + HF → Si–F + H–Si. In r²SCAN another route's start, with the reactants placed otherwise, lies 0.37 eV under this one's, so the barrier from there is that much higher.", "HSE06": 1.56, "HISS": 1.66, "r²SCAN": 1.41, "r²SCAN+rVV10": 1.41, "RPBE": 1.33}, {"member": "H₂", "note": "The step is Si–Si + H₂ → Si–H + H–Si. In HSE06 the path passes a well of at least 0.46 eV, so it is more than one step, and only one of its tops was climbed. In r²SCAN the path passes a well of at least 0.25 eV, so it is more than one step, and only one of its tops was climbed.", "HSE06": 2.1, "HISS": 2.31, "r²SCAN": 2.07, "r²SCAN+rVV10": 2.07, "RPBE": 1.94}], "agreement": {"margin": 0.05, "all methods": {"on_each_member's_sign": {"agree": 3, "disagree": 0}, "on_each_pair's_order": {"agree": 3, "disagree": 0}}, "HISS against HSE06": {"on_each_member's_sign": {"agree": 3, "disagree": 0}, "on_each_pair's_order": {"agree": 3, "disagree": 0}, "mean_difference": 0.173, "mean_absolute_difference_as_percent_of_the_mean_size": 11.1, "mean_absolute_difference_in_changes_between_members_as_percent_of_their_mean_size": 10.3}, "r²SCAN against HSE06": {"on_each_member's_sign": {"agree": 3, "disagree": 0}, "on_each_pair's_order": {"agree": 3, "disagree": 0}, "mean_difference": -0.0667, "mean_absolute_difference_as_percent_of_the_mean_size": 4.3, "mean_absolute_difference_in_changes_between_members_as_percent_of_their_mean_size": 12.1}, "r²SCAN+rVV10 against HSE06": {"on_each_member's_sign": {"agree": 2, "disagree": 0}, "on_each_pair's_order": {"agree": 1, "disagree": 0}, "mean_difference": -0.09, "mean_absolute_difference_as_percent_of_the_mean_size": 4.9, "mean_absolute_difference_in_changes_between_members_as_percent_of_their_mean_size": 22.2}, "RPBE against HSE06": {"on_each_member's_sign": {"agree": 2, "disagree": 0}, "on_each_pair's_order": {"agree": 1, "disagree": 0}, "mean_difference": -0.195, "mean_absolute_difference_as_percent_of_the_mean_size": 10.7, "mean_absolute_difference_in_changes_between_members_as_percent_of_their_mean_size": 13.0}}}, {"quantity": "the reverse barrier, in eV", "methods_and_checks": ["Plane-wave PAW DFT, with waves that fade out about a cutoff of 510 eV and end at 561, the one k-point (¼, ¼, ¼) and 0.01 eV of Gaussian smearing. A learned potential proposed each route, and r²SCAN and HSE06 each relaxed its ends and its elastic band, unless a member's note says otherwise. The other hybrids are single points on HSE06's path, and the other functionals on r²SCAN's. Each member has its own lowest route, so the partner atoms can differ, as well as what the series changes. A route has a start and an end. Each is this route's own local minimum, with the reactants or the products side by side, and their lowest form can lie well under it. Against 10 measured activation energies of H₂'s reaction with dangling bonds and of the H's loss, with zero-point terms, HSE06 was 0.35 eV off on average (16% of their size). That missed our marks, but beat predicting no change between like cases. The others' mean misses were: HISS 0.36 eV (17%), r²SCAN 0.39 eV (18%). At the Si and Ge of a channel, its barriers counted from H₂ in the gas were on average 0.33 eV too low (21%), and its energies to free an H atom 0.48 eV too high (18%). Some of the measured barriers count from H₂ dissolved in the oxide, which could move that first error by 0.1 eV (6%) either way. Those are all in Si, SiGe, SiC or SiO₂, and no other material's, passivant's or step's energy was checked."], "members": [{"member": "H that leaves", "note": "The step is Si–H–Si → Si–Si + H on a nearby anion, in a cell of charge +1. In HSE06 and r²SCAN the program warned that an end may lie above its minimum, which would make the barrier from it too low. In HSE06 the path passes a well of at least 0.72 eV, so it is more than one step, and only one of its tops was climbed. In HSE06 the path dips at least 0.39 eV under its start on that side of the top, so the barrier from that dip is higher. In r²SCAN the path passes a well of at least 0.66 eV, so it is more than one step, and only one of its tops was climbed. In r²SCAN the path dips at least 0.32 eV under its start on that side of the top, so the barrier from that dip is higher. In r²SCAN another route's end, with the products placed otherwise, lies 0.72 eV under this one's, so the barrier from there is that much higher.", "HSE06": 1.0, "HISS": 1.18, "r²SCAN": 0.88}, {"member": "HF", "note": "The step is Si–Si + HF → Si–F + H–Si. In r²SCAN another route's start, with the reactants placed otherwise, lies 0.37 eV under this one's, so the barrier from there is that much higher.", "HSE06": 1.13, "HISS": 1.3, "r²SCAN": 1.04, "r²SCAN+rVV10": 1.03, "RPBE": 0.75}, {"member": "H₂", "note": "The step is Si–Si + H₂ → Si–H + H–Si. In HSE06 the path passes a well of at least 0.46 eV, so it is more than one step, and only one of its tops was climbed. In r²SCAN the path passes a well of at least 0.25 eV, so it is more than one step, and only one of its tops was climbed.", "HSE06": 1.03, "HISS": 1.22, "r²SCAN": 0.96, "r²SCAN+rVV10": 0.94, "RPBE": 0.86}], "agreement": {"margin": 0.05, "all methods": {"on_each_member's_sign": {"agree": 3, "disagree": 0}, "on_each_pair's_order": {"agree": 1, "disagree": 1, "too_close_to_tell": 1}}, "HISS against HSE06": {"on_each_member's_sign": {"agree": 3, "disagree": 0}, "on_each_pair's_order": {"agree": 2, "disagree": 0, "too_close_to_tell": 1}, "mean_difference": 0.18, "mean_absolute_difference_as_percent_of_the_mean_size": 17.1, "mean_absolute_difference_in_changes_between_members_as_percent_of_their_mean_size": 15.4}, "r²SCAN against HSE06": {"on_each_member's_sign": {"agree": 3, "disagree": 0}, "on_each_pair's_order": {"agree": 2, "disagree": 0, "too_close_to_tell": 1}, "mean_difference": -0.0933, "mean_absolute_difference_as_percent_of_the_mean_size": 8.9, "mean_absolute_difference_in_changes_between_members_as_percent_of_their_mean_size": 38.5}, "r²SCAN+rVV10 against HSE06": {"on_each_member's_sign": {"agree": 2, "disagree": 0}, "on_each_pair's_order": {"agree": 1, "disagree": 0}, "mean_difference": -0.095, "mean_absolute_difference_as_percent_of_the_mean_size": 8.8, "mean_absolute_difference_in_changes_between_members_as_percent_of_their_mean_size": 10.0}, "RPBE against HSE06": {"on_each_member's_sign": {"agree": 2, "disagree": 0}, "on_each_pair's_order": {"agree": 0, "disagree": 1}, "mean_difference": -0.275, "mean_absolute_difference_as_percent_of_the_mean_size": 25.5, "mean_absolute_difference_in_changes_between_members_as_percent_of_their_mean_size": 210.0}}}, {"quantity": "the reaction energy, in eV", "methods_and_checks": ["Plane-wave PAW DFT, with waves that fade out about a cutoff of 510 eV and end at 561, the one k-point (¼, ¼, ¼) and 0.01 eV of Gaussian smearing. A learned potential proposed each route, and r²SCAN and HSE06 each relaxed its ends and its elastic band, unless a member's note says otherwise. The other hybrids are single points on HSE06's path, and the other functionals on r²SCAN's. Each member has its own lowest route, so the partner atoms can differ, as well as what the series changes. A route has a start and an end. Each is this route's own local minimum, with the reactants or the products side by side, and their lowest form can lie well under it. Against 10 measured activation energies of H₂'s reaction with dangling bonds and of the H's loss, with zero-point terms, HSE06 was 0.35 eV off on average (16% of their size). That missed our marks, but beat predicting no change between like cases. The others' mean misses were: HISS 0.36 eV (17%), r²SCAN 0.39 eV (18%). At the Si and Ge of a channel, its barriers counted from H₂ in the gas were on average 0.33 eV too low (21%), and its energies to free an H atom 0.48 eV too high (18%). Some of the measured barriers count from H₂ dissolved in the oxide, which could move that first error by 0.1 eV (6%) either way. Those are all in Si, SiGe, SiC or SiO₂, and no other material's, passivant's or step's energy was checked."], "members": [{"member": "H that leaves", "note": "The step is Si–H–Si → Si–Si + H on a nearby anion, in a cell of charge +1. In HSE06 and r²SCAN the program warned that an end may lie above its minimum, which would make the barrier from it too low. In HSE06 the path passes a well of at least 0.72 eV, so it is more than one step, and only one of its tops was climbed. In HSE06 the path dips at least 0.39 eV under its start on that side of the top, so the barrier from that dip is higher. In r²SCAN the path passes a well of at least 0.66 eV, so it is more than one step, and only one of its tops was climbed. In r²SCAN the path dips at least 0.32 eV under its start on that side of the top, so the barrier from that dip is higher. In r²SCAN another route's end, with the products placed otherwise, lies 0.72 eV under this one's, so the barrier from there is that much higher.", "HSE06": 0.02, "HISS": 0.06, "r²SCAN": 0.13}, {"member": "HF", "note": "The step is Si–Si + HF → Si–F + H–Si. In r²SCAN another route's start, with the reactants placed otherwise, lies 0.37 eV under this one's, so the barrier from there is that much higher.", "HSE06": 0.43, "HISS": 0.36, "r²SCAN": 0.37, "r²SCAN+rVV10": 0.38, "RPBE": 0.58}, {"member": "H₂", "note": "The step is Si–Si + H₂ → Si–H + H–Si. In HSE06 the path passes a well of at least 0.46 eV, so it is more than one step, and only one of its tops was climbed. In r²SCAN the path passes a well of at least 0.25 eV, so it is more than one step, and only one of its tops was climbed.", "HSE06": 1.06, "HISS": 1.09, "r²SCAN": 1.11, "r²SCAN+rVV10": 1.13, "RPBE": 1.08}], "agreement": {"margin": 0.05, "all methods": {"on_each_member's_sign": {"agree": 2, "disagree": 0, "too_close_to_tell": 1}, "on_each_pair's_order": {"agree": 3, "disagree": 0}}, "HISS against HSE06": {"on_each_member's_sign": {"agree": 2, "disagree": 0, "too_close_to_tell": 1}, "on_each_pair's_order": {"agree": 3, "disagree": 0}, "mean_difference": 0.0, "mean_absolute_difference_as_percent_of_the_mean_size": 9.3, "mean_absolute_difference_in_changes_between_members_as_percent_of_their_mean_size": 10.6}, "r²SCAN against HSE06": {"on_each_member's_sign": {"agree": 2, "disagree": 0, "too_close_to_tell": 1}, "on_each_pair's_order": {"agree": 3, "disagree": 0}, "mean_difference": 0.0333, "mean_absolute_difference_as_percent_of_the_mean_size": 14.6, "mean_absolute_difference_in_changes_between_members_as_percent_of_their_mean_size": 16.3}, "r²SCAN+rVV10 against HSE06": {"on_each_member's_sign": {"agree": 2, "disagree": 0}, "on_each_pair's_order": {"agree": 1, "disagree": 0}, "mean_difference": 0.01, "mean_absolute_difference_as_percent_of_the_mean_size": 8.1, "mean_absolute_difference_in_changes_between_members_as_percent_of_their_mean_size": 19.0}, "RPBE against HSE06": {"on_each_member's_sign": {"agree": 2, "disagree": 0}, "on_each_pair's_order": {"agree": 1, "disagree": 0}, "mean_difference": 0.085, "mean_absolute_difference_as_percent_of_the_mean_size": 11.4, "mean_absolute_difference_in_changes_between_members_as_percent_of_their_mean_size": 20.6}}}, {"quantity": "the top's height over the separated reactants, with the site neutral, any molecule in the gas and any carrier at the band edge of Si, in eV", "methods_and_checks": ["Plane-wave PAW DFT, with waves that fade out about a cutoff of 510 eV and end at 561, the one k-point (¼, ¼, ¼) and 0.01 eV of Gaussian smearing. A learned potential proposed each route, and r²SCAN and HSE06 each relaxed its ends and its elastic band, unless a member's note says otherwise. The other hybrids are single points on HSE06's path, and the other functionals on r²SCAN's. Each member has its own lowest route, so the partner atoms can differ, as well as what the series changes. A route has a start and an end. Each is this route's own local minimum, with the reactants or the products side by side, and their lowest form can lie well under it. Against 10 measured activation energies of H₂'s reaction with dangling bonds and of the H's loss, with zero-point terms, HSE06 was 0.35 eV off on average (16% of their size). That missed our marks, but beat predicting no change between like cases. The others' mean misses were: HISS 0.36 eV (17%), r²SCAN 0.39 eV (18%). At the Si and Ge of a channel, its barriers counted from H₂ in the gas were on average 0.33 eV too low (21%), and its energies to free an H atom 0.48 eV too high (18%). Some of the measured barriers count from H₂ dissolved in the oxide, which could move that first error by 0.1 eV (6%) either way. Those are all in Si, SiGe, SiC or SiO₂, and no other material's, passivant's or step's energy was checked."], "members": [{"member": "HF", "note": "The step is Si–Si + HF → Si–F + H–Si. In r²SCAN another route's start, with the reactants placed otherwise, lies 0.37 eV under this one's, so the barrier from there is that much higher.", "HSE06": 1.89, "HISS": 1.98, "r²SCAN": 1.54, "r²SCAN+rVV10": 1.37, "RPBE": 2.01}, {"member": "H₂", "note": "The step is Si–Si + H₂ → Si–H + H–Si. In HSE06 the path passes a well of at least 0.46 eV, so it is more than one step, and only one of its tops was climbed. In r²SCAN the path passes a well of at least 0.25 eV, so it is more than one step, and only one of its tops was climbed.", "HSE06": 2.38, "HISS": 2.55, "r²SCAN": 2.31, "r²SCAN+rVV10": 2.2, "RPBE": 2.5}], "agreement": {"margin": 0.05, "all methods": {"on_each_member's_sign": {"agree": 2, "disagree": 0}, "on_each_pair's_order": {"agree": 1, "disagree": 0}}, "HISS against HSE06": {"on_each_member's_sign": {"agree": 2, "disagree": 0}, "on_each_pair's_order": {"agree": 1, "disagree": 0}, "mean_difference": 0.13, "mean_absolute_difference_as_percent_of_the_mean_size": 6.1, "mean_absolute_difference_in_changes_between_members_as_percent_of_their_mean_size": 16.3}, "r²SCAN against HSE06": {"on_each_member's_sign": {"agree": 2, "disagree": 0}, "on_each_pair's_order": {"agree": 1, "disagree": 0}, "mean_difference": -0.21, "mean_absolute_difference_as_percent_of_the_mean_size": 9.8, "mean_absolute_difference_in_changes_between_members_as_percent_of_their_mean_size": 57.1}, "r²SCAN+rVV10 against HSE06": {"on_each_member's_sign": {"agree": 2, "disagree": 0}, "on_each_pair's_order": {"agree": 1, "disagree": 0}, "mean_difference": -0.35, "mean_absolute_difference_as_percent_of_the_mean_size": 16.4, "mean_absolute_difference_in_changes_between_members_as_percent_of_their_mean_size": 69.4}, "RPBE against HSE06": {"on_each_member's_sign": {"agree": 2, "disagree": 0}, "on_each_pair's_order": {"agree": 1, "disagree": 0}, "mean_difference": 0.12, "mean_absolute_difference_as_percent_of_the_mean_size": 5.6, "mean_absolute_difference_in_changes_between_members_as_percent_of_their_mean_size": 0.0}}}]}